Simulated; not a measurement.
{"formula": "LaIrB", "space_group": "Cmce", "property": "relaxed structure and formation energy", "method": {"name": "r²SCAN", "program": "dft", "known_error": "On alloys and other crystals with few anions or none in our tests, it missed measured formation enthalpies by 0.05 eV per atom and volumes by 1.5% on average. Its competing phases and elements may have used any of our builds. Put on one zero, their energies agreed within 0.13 meV per atom in nine of ten, but about one magnetic run in fifty ended in another state."}, "notes": ["A learned potential took the relaxation's first steps, and DFT finished it. No distortion of lower symmetry was looked for, except any that an order of spins or orbitals brings, so the crystal may be unstable against one.", "The values with spin–orbit coupling rest on a further run, with no atom moved. All the others leave it out.", "The hull is built from a list of measured and predicted phases of these elements, in the same method. Most of those were relaxed by a learned potential and then loosely by DFT, which in a few left the potential's cell as it was.", "In our tests the cohesive energies of 22 transition metals missed by 0.4 eV per atom on average, and a compound carries its elements' errors in proportion.", "The states at the Fermi level are averaged over about 0.1 eV.", "The formation energy is relative to double hcp La, fcc Ir and α-rhombohedral B.", "Our list of phases has no other structure of this formula, so none was compared."], "values": {"formation_energy_eV_per_atom": -0.752, "energy_above_hull_meV_per_atom": 25, "cohesive_energy_eV_per_atom": 6.5, "band_gap_eV": 0.0, "states_at_fermi_level_per_eV_per_atom": 0.45, "unenhanced_sommerfeld_coefficient_mJ_per_K2_per_mol_of_atoms": 1.06, "density_g_per_cm3": 9.92, "volume_Å3_per_atom": 19.09, "magnetic_order": "none", "formation_energy_with_spin_orbit_eV_per_atom": -0.755, "band_gap_with_spin_orbit_eV": 0.0, "states_at_fermi_level_with_spin_orbit_per_eV_per_atom": 0.46, "dimensions_of_bonding": 3, "is_polar": false, "nearest_neighbours_Å": {"Ir–B": 2.04, "La–B": 3.12}, "neighbours": {"La": "6 B (2 at 3.12, 2 at 3.14 and 2 at 3.31 Å), 6 Ir (2 at 3.19, 2 at 3.20 and 2 at 3.23 Å) and 5 La (1 at 3.27, 2 at 3.76 and 2 at 3.78 Å)", "Ir": "3 B (1 at 2.04 and 2 at 2.12 Å), 1 Ir at 2.75 Å and 6 La (2 at 3.19, 2 at 3.20 and 2 at 3.23 Å) [distorted IrB₃ trigonal plane]", "B": "3 Ir (1 at 2.04 and 2 at 2.12 Å) and 6 La (2 at 3.12, 2 at 3.14 and 2 at 3.31 Å)"}, "lowest_mixture_of_other_formulas": [{"formula": "LaIr2B2", "space_group": "Fddd", "share_of_atoms": 0.539, "formation_energy_eV_per_atom": -0.848, "structure_is_by_analogy": true}, {"formula": "La5Ir3", "space_group": "P4/ncc", "share_of_atoms": 0.314, "formation_energy_eV_per_atom": -0.729, "structure_is_from": "the Materials Project"}, {"formula": "LaB4", "space_group": "P4/mbm", "share_of_atoms": 0.147, "formation_energy_eV_per_atom": -0.623, "structure_is_from": "the Materials Project"}], "energy_above_that_mixture_meV_per_atom": 25}, "structure": {"cell": {"a": 9.059, "b": 7.127, "c": 7.095}, "sites": [["La", "8d", 0.1806, 0, 0], ["Ir", "8f", 0, 0.1351, 0.3614], ["B", "8f", 0, 0.1617, 0.6583]], "relaxed_in": "r²SCAN", "before_relaxation": {"source": "a guess, made by putting other elements into another crystal's structure, and relaxing or resizing it with learned potentials", "space_group": "Cmce", "cell": {"a": 8.995, "b": 7.163, "c": 7.175}, "sites": [["La", "8d", 0.1811, 0, 0], ["Ir", "8f", 0, 0.1343, 0.3665], ["B", "8f", 0, 0.1625, 0.6634]]}}, "notes_on_the_results": {"notes": ["The relaxed crystal is itself among the listed phases, one built by analogy with a form of CaIrB.", "No lower state came from starting with parallel or opposed spins."]}, "run_times": {"relaxation_and_ground_state": ["The learned potential PET-MAD, first guess at the structure, which DFT may not use (12 atoms): 22 s on 4 vCPUs (AMD EPYC).", "r²SCAN single point, 7 runs (12 atoms): from 12 s (144 k-points, light settings) to 47 s (144 k-points, spin-polarised, light settings) on 4 vCPUs (AMD EPYC), summing to 2.8 min.", "r²SCAN single point, 4 runs: from 10 s (12 atoms, 392 k-points) to 18 s (24 atoms, 72 k-points, spin-polarised, light settings) on 16 vCPUs (AMD EPYC), summing to 55 s.", "r²SCAN relaxation (12 atoms, 192 k-points, 6 steps): 13 s on 16 vCPUs (AMD EPYC).", "r²SCAN single point with band energies (12 atoms, 192 k-points, bands at 188 k-points): 17 s on 16 vCPUs (AMD EPYC).", "r²SCAN single point with density of states (12 atoms, 108 k-points, 864-point k-mesh for the density of states): 9 s on 16 vCPUs (AMD EPYC).", "r²SCAN+SOC single point with density of states (12 atoms, 108 k-points, 864-point k-mesh for the density of states): 40 s on 16 vCPUs (AMD EPYC).", "Together these used 48 vCPU-minutes."]}}